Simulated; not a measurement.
{"formula": "ScPd6Au2", "space_group": "P4_2/mnm", "property": "Mössbauer parameters", "of": {"nucleus": "197Au"}, "method": {"name": "r²SCAN", "program": "dft", "known_error": "Those of linear gold(I) were 11 to 38% too small, and those of square-planar gold(III) up to 1.9 mm/s off, most of all where the measured one is near zero."}, "notes": ["Spin–orbit coupling is left out, which can move the gradients at and beside Au. In our tests it moved some heavy elements' by next to nothing, and Bi's in Bi₂Se₃ by over half."], "structure": {"cell": {"a": 8.371, "c": 4.059}, "sites": [["Sc", "2a", 0, 0, 0], ["Pd", "4f", 0.3377, 0.3377, 0], ["Pd", "8i", 0.0039, 0.3321, 0], ["Au", "4g", 0.3282, 0.6718, 0]], "relaxed_in": "r²SCAN", "starting_structure": "a calculated one from the Alexandria database"}, "values": {"sites": {"Au": {"isomer_shift_mm_per_s": null, "quadrupole_splitting_mm_per_s": -0.99, "Vzz_1e21_V_per_m2": -9.28, "asymmetry": 0.11, "Vzz_axis": "at right angles to c"}}}, "ground_state": {"method": "r²SCAN", "program": "dft", "energy_above_hull_meV_per_atom": 0, "magnetic_order": "none"}, "notes_on_the_results": {"notes": ["The parameters are for atoms at rest. Velocities are for the γ ray of 77.3 keV. The splitting has the sign of eQVzz, for the ground level's tabulated quadrupole moment Q of +547 mb (Stone, IAEA, INDC(NDS)-0833, 2021).", "At Au the isomer shift comes out as +2.39 mm/s.", "By Löwdin's projections in the DFT code, Au's d orbitals hold 9.67 electrons, and dxy + dx²−y² − (dxz + dyz)/2 − dz² is −0.01, with z along the axis of Vzz. These counts move charge from anions to cations, so they compare only between sites with like neighbours, and to about 0.03 electron. A positive imbalance makes Vzz more positive, but uneven p orbitals, which aren't counted, often outweigh it.", "The isomer shift is against a source in Pt, from the density at the nucleus by a straight line that is fitted to the measured shifts of 12 sites. It misses those by nearly a fifth of their range, so the shift isn't given as a value."]}, "run_times": {"this_property": ["r²SCAN single point with electric field gradients (18 atoms, 648 k-points): 1.9 min on 4 vCPUs (Intel Xeon).", "r²SCAN single point with electric field gradients on a coarser k-mesh as a check (18 atoms, 300 k-points): 38 s on 4 vCPUs (Intel Xeon).", "r²SCAN single point (18 atoms, 300 k-points): 1.9 min on 4 vCPUs (Intel Xeon).", "Together these used 18 vCPU-minutes."]}}